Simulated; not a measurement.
{"formula": "AmSe2I2", "space_group": "P-1", "property": "relaxed structure and formation energy", "method": {"name": "r²SCAN+rVV10", "program": "dft", "known_error": "On compounds of Pa to Cm in our tests, with or without rVV10, it missed over 50 measured formation enthalpies by 0.07 to 0.08 eV per atom and 147 volumes by 2.2% on average."}, "notes": ["DFT took every step of the relaxation. No distortion of lower symmetry was looked for, except any that an order of spins or orbitals brings, so the crystal may be unstable against one.", "The values with spin–orbit coupling rest on a further run, with no atom moved and the spins started along c. All the others leave it out. With Pa to Cm we haven't tested the coupling's effect on the formation energy against measurement, and it can differ much between functionals and between programs.", "The hull is built from a list of measured and predicted phases of these elements, in the same method. Most of those were relaxed by a learned potential and then loosely by DFT, which in a few left the potential's cell as it was.", "In our tests the cohesive energies of Th to Cm missed by up to 1 eV per atom.", "The density takes Am's mass number as 243.", "A label such as Se1 counts that element's sites, in the structure's order.", "Nearly all the compounds of Am from which the hull is built are copies of like elements' compounds, so a missing competing phase is likelier than usual.", "A partly filled 5f shell has several states in r²SCAN, and a calculation can end in one that is up to 0.1 eV per atom above the lowest, with another gap and another ranking of the magnetic orders. In our tests against measurement, r²SCAN bound trivalent americium too weakly, by about 0.8 eV for each Am atom, and tetravalent by 0.4. So it can make americium divalent where it really isn't.", "The moments on americium are the spins alone, without the orbital moment. In trivalent americium, the usual kind, the orbital moment cancels the spin, so americium may really have no moment.", "Americium has no stable isotope, so this crystal is radioactive.", "r²SCAN+rVV10 can give a metal moments that are too large, or that the real one lacks, and can choose the wrong order."], "caution": "Some of these results are doubtful; see the notes after them.", "structure": {"cell": {"a": 7.629, "b": 7.665, "c": 7.968, "alpha": 86.82, "beta": 63.88, "gamma": 59.16}, "sites": [["Am", "2i", 0.1515, 0.1479, -0.0027], ["Se", "2i", 0.15, 0.956, 0.6791], ["Se", "2i", 0.2039, 0.7556, 0.1192], ["I", "2i", 0.2971, 0.4247, 0.7371], ["I", "2i", 0.3295, 0.2067, 0.2663]], "relaxed_in": "r²SCAN+rVV10", "before_relaxation": {"source": "a guess, made by putting other elements into another crystal's structure, with its cell estimated from like compounds, by learned potentials and a fit to DFT's volumes", "space_group": "P-1", "cell": {"a": 7.592, "b": 7.602, "c": 8.456, "alpha": 88.17, "beta": 64.87, "gamma": 60.58}, "sites": [["Am", "2i", 0.1448, 0.1464, 0.0004], ["Se", "2i", 0.1533, 0.9468, 0.711], ["Se", "2i", 0.1966, 0.7692, 0.1045], ["I", "2i", 0.2717, 0.4166, 0.7543], ["I", "2i", 0.3335, 0.1853, 0.2451]]}}, "values": {"formation_energy_eV_per_atom": -0.976, "energy_above_hull_meV_per_atom": 66, "cohesive_energy_eV_per_atom": 3.16, "band_gap_eV": 0.0, "states_at_fermi_level_per_eV_per_atom": 0.3, "unenhanced_sommerfeld_coefficient_mJ_per_K2_per_mol_of_atoms": 0.72, "density_g_per_cm3": 6.21, "volume_Å3_per_atom": 35.03, "magnetic_order": "antiferromagnetic", "kind_of_order_is_decided_in_this_method": true, "net_moment_μB_per_formula_unit": 0.0, "formation_energy_with_spin_orbit_eV_per_atom": -0.995, "band_gap_with_spin_orbit_eV": 0.0, "states_at_fermi_level_with_spin_orbit_per_eV_per_atom": 0.29, "dimensions_of_bonding": 2, "is_polar": false, "nearest_neighbours_Å": {"Se–Se": 2.28, "Am–Se": 2.97, "Am–I": 3.12}, "neighbours": {"Am": "4 Se at 2.97 to 3.01 Å and 4 I (1 at 3.12, 1 at 3.13 and 2 at 3.15 Å)", "Se1": "1 Se at 2.28 Å and 2 Am at 3.00 and 3.01 Å", "Se2": "1 Se at 2.28 Å and 2 Am at 2.97 and 2.99 Å", "I1": "2 Am at 3.13 and 3.15 Å (95° apart)", "I2": "2 Am at 3.12 and 3.15 Å (95° apart)"}, "shortest_distances_of_other_pairs_Å": {"Am–Am": 3.97}, "lowest_mixture_of_other_formulas": [{"formula": "AmI3", "space_group": "Cmcm", "share_of_atoms": 0.533, "formation_energy_eV_per_atom": -1.357, "structure_is_by_analogy": true}, {"formula": "Se", "share_of_atoms": 0.267}, {"formula": "AmSe2", "space_group": "P2_1/c", "share_of_atoms": 0.2, "formation_energy_eV_per_atom": -1.591, "structure_is_by_analogy": true}], "energy_above_that_mixture_meV_per_atom": 66}, "notes_on_the_results": {"notes": ["The states at the Fermi level are averaged over about 0.1 eV. Its bands overlap so little that this average may be what gives it most of them, so they and the Sommerfeld coefficient are only rough.", "Through its 4 Se and 4 I, Am shares a face with 1 Am, and edges with 2 Am.", "The strongest bonds, judged by their lengths, form layers, and the shortest contact between those is Se–I at 3.67 Å.", "The formation energy is relative to double hcp Am (antiferromagnetic in r²SCAN+rVV10, unlike the real metal), trigonal Se and solid I₂.", "Another structure of this formula, one built by analogy with a form of CeSe₂I₂, in space group C2/m, lies 10 meV per atom above the crystal.", "Any gap is under 0.05 eV, as the valence and conduction bands touch or nearly do. r²SCAN puts the filled 5f levels of americium too high and the empty ones too low, which can close a gap. Such salts are usually insulators, so the real crystal may well have a gap."]}, "run_times": {"relaxation_and_ground_state": ["r²SCAN+rVV10 single point, 23 runs (spin-polarised): from 20 s (10 atoms, 3×3×3 k-mesh) to 3.9 min (40 atoms, 45 k-points, light settings) on 16 vCPUs, summing to 31 min.", "r²SCAN+rVV10 relaxation, 4 runs (spin-polarised): from 99 s (10 atoms, 5×5×5 k-mesh, 2 steps) to 7.7 min (10 atoms, 5×5×5 k-mesh, 15 steps) on 16 vCPUs (AMD EPYC), summing to 19 min.", "r²SCAN+rVV10 single point with band energies (20 atoms, 147 k-points, bands at 228 k-points, spin-polarised): 4.3 min on 16 vCPUs (AMD EPYC).", "r²SCAN+rVV10 single point with density of states (20 atoms, 32 k-points, 256-point k-mesh for the density of states, spin-polarised): 4.2 min on 16 vCPUs (AMD EPYC).", "r²SCAN+rVV10+SOC single point with density of states (20 atoms, 32 k-points, 256-point k-mesh for the density of states): 24 min on 16 vCPUs (AMD EPYC).", "Together these used 22 vCPU-hours."]}}